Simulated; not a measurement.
{"material": "amorphous SiO₂/largely crystalline HfO₂ with an oxide layer of 50% Al and 50% Ce, at 10.9×10¹⁴ cations/cm²", "family": "thinner and thicker dipole layers between amorphous silica and largely crystalline hafnia", "design": {"dopant": "Al", "codopant": "Ce", "share": 50, "cations": 12}, "added_cations_1e14_per_cm2": {"Al": 5.44, "Ce": 5.44}, "method": "Learned potentials made this structure. NEP89 quenched the two films, and PET-MAD relaxed them, and then, with every mass set to 25 u, melted the middle of the stack at 5000 K, held it at 3200 K for 4.5 ps, cooled it to 1400 K in 9 ps and then to 100 K, and relaxed it. r²SCAN at 500 eV (PAW, Γ point, dipole correction) then relaxed it for up to 12 steps, towards 0.12 eV/Å. Atoms tagged 0 stayed where the potentials put them, and those tagged 2 moved as one body. The undoped stacks' and crystalline oxides' values were calculated beforehand in the DFT code, with the same PAW files. A threshold shift is the vacuum step of a blank, which is the same stack with a layer of HfO₂, less this stack's. The blank's layer has as many cations as this one. What HSE06 adds to the blank is taken from a blank with eight. No cell was tested for whether bonds still join the silica to the hafnia.", "check_against_measurements": "At this dose the method failed its check. With La, Al and Y, mean shifts from the blank were 0.37 V off, where predicting no shift gives 0.29, though the three came out in the measured order. From the stack with no layer, which wasn't the check's zero, they were 0.20 V off. The measured values were interpolated or scaled from other doses, and the other elements and quantities are unchecked at this one. Measured with Al alone, in other stacks: +40 mV for each 10¹⁴/cm² (Suarez-Segovia et al., IEEE Electron Device Letters), and +0.12 V for 0.56 nm of its oxide (Zheng et al., IEEE Transactions on Electron Devices, 2022). No measured shift was compared for Ce.", "limits": "There is no silicon channel, gate metal or fixed charge, and the layer was put at the interface by hand. The potentials have no explicit long-range electrostatics. PET-MAD's energies favour large dipoles more than r²SCAN's do, so it probably exaggerates differences between layers. The slab's free faces can set its gap. The melt's height is fixed by an assumed volume for each oxide, which the added thickness mostly repeats.", "note": "This is one small glass. Its step scatters from glass to glass by 0.6 to 1.2 V, depending on the layer, so only the mean of many is a prediction. A state's shares are as the DFT code divides it among the atoms, and another division would give other shares.", "zero_of_the_shifts": "The blank only adds HfO₂ to HfO₂, which should shift nothing, yet its vacuum step lies 0.41 ± 0.05 V from that of the stack with no layer, for an unknown cause. So the zero of these shifts is unsure by about that much, and those from the blank were mostly more negative than the measured ones.", "threshold_shift_of_all_cells_V": {"mean": -0.475, "standard_error": 0.065, "cells": 122, "mean_from_the_stack_with_no_layer": -0.058}, "r2SCAN": {"vacuum_step_hafnia_less_silica_eV": -1.576, "slab_gap_eV": 1.469, "highest_filled_state_shares": {"Si": 0.01, "O": 0.71, "Hf": 0.0, "Ce": 0.27, "Al": 0.0}, "lowest_empty_state_shares": {"Si": 0.0, "O": 0.03, "Hf": 0.0, "Ce": 0.96, "Al": 0.0}, "threshold_shift_V": -0.087, "largest_force_left_eV_per_angstrom": 0.096, "dopants": {"Al": {"effective_coordination_number": 4.32, "oxygen_bond_angstrom": 1.814, "share_of_its_oxygens_on_Si": 0.23, "share_of_its_oxygens_on_Hf": 0.59}, "Ce": {"effective_coordination_number": 4.12, "oxygen_bond_angstrom": 2.15, "share_of_its_oxygens_on_Si": 0.2, "share_of_its_oxygens_on_Hf": 0.64}}, "Si_O_Si_bridges": 43, "oxygens_on_one_Si": 10, "O_O_bonds": 0}, "structure_from_the_learned_potentials": {"cell_angstrom": [10.5, 10.5, 30.0], "elements": "Si O O Si O O O O O O O O O O Si O O O O Si O Si O Si O O O Si O O Si O Si Si O O O O O Si O O Si Si Si Si Si O O O O O O Si Si O O O Si Si Si Si O O O O O O Si Si O O O O O Hf O O Hf Hf O O O Hf Hf O Hf O Hf O O Hf O O O O O O O O O O Hf Hf O Hf O Hf Hf Hf O O Hf O O O O O O O O Hf O O O O O O Hf O O Hf O Hf Hf O Hf O Hf Hf Hf O O O Ce O O O Al O O Ce O Ce Ce Al Ce O Al O Ce O O O O O O O O Al O O O O Al O Al", "tags": "011000001100101101111111010100100110011011101011111001101100001100000110122221121212221222111222221221211121111121112211121121211222111122212122111111111111111111111111111111111", "positions_angstrom": [[5.218, 5.362, 7.871], [0.263, 0.01, 16.692], [9.306, 2.98, 9.111], [4.324, 3.213, 5.982], [1.137, 1.319, 5.798], [6.629, 0.207, 6.0], [0.399, 10.289, 7.952], [4.559, 6.758, 7.312], [2.204, 6.949, 10.905], [2.45, 1.291, 12.414], [2.836, 3.386, 5.34], [2.194, 7.564, 6.528], [0.968, 8.885, 9.936], [7.838, 1.337, 8.117], [1.867, 3.708, 9.143], [8.395, 5.275, 9.704], [4.456, 1.588, 6.111], [10.095, 7.221, 11.372], [7.393, 7.148, 10.948], [8.013, 0.199, 12.001], [5.712, 5.635, 9.38], [4.331, 9.888, 9.328], [10.238, 2.551, 17.87], [6.023, 3.138, 11.507], [0.028, 6.51, 5.379], [8.721, 0.956, 13.235], [10.154, 7.907, 7.533], [1.058, 7.99, 11.294], [5.563, 3.87, 5.106], [4.366, 4.037, 7.404], [2.427, 5.036, 13.88], [4.326, 9.26, 6.159], [7.028, 4.199, 5.808], [9.558, 4.554, 8.89], [6.464, 2.628, 12.95], [3.38, 8.829, 8.524], [7.637, 2.713, 6.016], [3.516, 0.549, 10.077], [3.045, 4.755, 9.686], [1.472, 2.885, 6.076], [5.125, 9.062, 10.479], [8.943, 8.786, 9.536], [5.309, 9.298, 12.113], [0.607, 7.782, 6.21], [2.966, 5.566, 11.126], [0.201, 0.11, 6.33], [8.748, 8.031, 10.969], [6.541, 4.726, 11.604], [9.565, 3.489, 12.037], [8.641, 9.185, 12.124], [3.964, 9.708, 12.834], [1.792, 2.91, 7.668], [9.182, 0.542, 6.019], [6.999, 5.688, 10.363], [8.123, 1.973, 9.539], [9.522, 5.233, 7.429], [6.792, 2.654, 10.155], [1.928, 2.555, 10.285], [10.381, 8.952, 8.765], [7.81, 1.194, 6.516], [5.103, 0.162, 6.552], [3.623, 8.076, 7.098], [0.599, 4.7, 9.343], [8.58, 0.876, 10.635], [5.194, 0.178, 8.16], [0.514, 9.245, 5.495], [6.644, 5.122, 7.103], [0.252, 3.848, 5.603], [9.777, 5.136, 5.842], [3.162, 1.773, 11.052], [8.01, 2.018, 19.903], [8.309, 4.967, 5.12], [9.021, 7.59, 19.274], [5.345, 8.481, 23.07], [5.347, 5.762, 22.885], [1.849, 7.016, 24.467], [1.848, 5.763, 22.885], [1.286, 8.876, 12.603], [8.836, 6.062, 20.702], [5.343, 1.761, 24.458], [7.374, 9.724, 21.048], [3.594, 0.468, 24.823], [1.42, 8.986, 19.224], [7.094, 9.599, 23.355], [0.096, 4.354, 23.373], [1.843, 3.236, 23.076], [3.533, 3.929, 18.692], [7.092, 2.908, 24.893], [8.842, 1.761, 24.461], [8.845, 3.239, 23.08], [0.049, 1.881, 20.759], [8.972, 0.879, 17.534], [9.319, 10.06, 19.114], [7.094, 8.163, 24.889], [1.839, 0.512, 22.872], [8.849, 5.767, 22.891], [8.842, 0.514, 22.872], [1.847, 8.483, 23.069], [0.182, 7.15, 20.932], [0.093, 2.908, 24.894], [5.344, 0.51, 22.871], [8.923, 4.628, 19.304], [3.595, 4.351, 23.365], [0.287, 3.51, 19.61], [0.103, 4.645, 21.3], [5.236, 6.061, 20.766], [3.597, 8.164, 24.888], [1.877, 6.073, 20.877], [8.884, 0.579, 20.863], [7.066, 3.519, 19.241], [6.906, 4.593, 21.059], [2.254, 4.087, 16.954], [5.346, 7.015, 24.468], [5.706, 1.339, 15.474], [5.208, 2.731, 19.308], [3.637, 4.692, 21.129], [7.092, 0.466, 24.828], [3.599, 5.719, 24.84], [3.774, 4.236, 14.393], [2.528, 9.32, 15.225], [4.97, 7.114, 15.674], [3.596, 9.599, 23.351], [4.541, 3.237, 17.019], [3.489, 9.913, 20.908], [7.096, 5.72, 24.845], [6.986, 7.089, 20.669], [8.846, 8.486, 23.077], [0.022, 9.791, 21.281], [7.307, 8.696, 19.258], [5.346, 3.235, 23.074], [0.103, 5.72, 24.848], [1.842, 1.761, 24.46], [5.024, 5.51, 18.751], [3.362, 8.758, 19.028], [8.232, 6.346, 16.086], [3.323, 7.479, 17.416], [0.097, 9.601, 23.353], [0.091, 0.466, 24.828], [8.848, 7.018, 24.474], [0.318, 3.778, 16.292], [7.095, 4.353, 23.37], [2.528, 1.679, 15.728], [3.593, 2.909, 24.889], [0.1, 8.164, 24.887], [1.912, 0.653, 20.538], [5.907, 8.025, 12.944], [9.58, 2.792, 15.051], [3.251, 10.445, 17.829], [3.233, 7.704, 15.615], [1.178, 4.202, 14.483], [7.05, 10.389, 18.085], [9.799, 9.717, 14.622], [7.034, 6.99, 17.511], [5.379, 1.187, 17.467], [7.44, 2.398, 14.826], [10.368, 8.618, 19.878], [0.292, 2.486, 12.918], [2.112, 4.746, 12.285], [2.355, 10.124, 13.361], [8.324, 0.368, 15.757], [5.504, 6.112, 13.686], [2.623, 6.558, 14.387], [2.225, 2.546, 19.464], [4.447, 2.775, 11.258], [4.32, 5.897, 11.918], [7.436, 2.532, 17.364], [8.958, 7.874, 15.145], [5.351, 8.302, 18.81], [0.824, 0.475, 14.012], [5.216, 6.97, 17.511], [6.422, 0.021, 12.113], [3.503, 7.228, 20.533], [9.807, 5.355, 16.671], [7.154, 5.185, 14.888], [2.054, 0.152, 16.412], [1.686, 5.029, 19.223], [3.317, 3.204, 15.778]]}, "structure_after_r2SCAN": {"cell_angstrom": [10.5, 10.5, 30.0], "elements": "Si O O Si O O O O O O O O O O Si O O O O Si O Si O Si O O O Si O O Si O Si Si O O O O O Si O O Si Si Si Si Si O O O O O O Si Si O O O Si Si Si Si O O O O O O Si Si O O O O O Hf O O Hf Hf O O O Hf Hf O Hf O Hf O O Hf O O O O O O O O O O Hf Hf O Hf O Hf Hf Hf O O Hf O O O O O O O O Hf O O O O O O Hf O O Hf O Hf Hf O Hf O Hf Hf Hf O O O Ce O O O Al O O Ce O Ce Ce Al Ce O Al O Ce O O O O O O O O Al O O O O Al O Al", "tags": "011000001100101101111111010100100110011011101011111001101100001100000110122221121212221222111222221221211121111121112211121121211222111122212122111111111111111111111111111111111", "positions_angstrom": [[5.218, 5.362, 7.871], [0.241, -0.018, 16.661], [9.302, 2.99, 9.106], [4.324, 3.213, 5.982], [1.137, 1.319, 5.798], [6.629, 0.207, 6.0], [0.399, 10.289, 7.952], [4.559, 6.758, 7.312], [2.2, 6.97, 10.944], [2.456, 1.321, 12.382], [2.836, 3.386, 5.34], [2.194, 7.564, 6.528], [0.968, 8.886, 9.934], [7.838, 1.337, 8.117], [1.852, 3.726, 9.121], [8.386, 5.303, 9.681], [4.456, 1.588, 6.111], [10.094, 7.227, 11.387], [7.386, 7.147, 10.962], [8.008, 0.188, 11.968], [5.702, 5.648, 9.377], [4.318, 9.899, 9.318], [10.134, 2.503, 17.689], [5.984, 3.154, 11.456], [0.028, 6.51, 5.379], [8.726, 0.952, 13.185], [10.154, 7.907, 7.533], [1.047, 8.012, 11.301], [5.563, 3.87, 5.106], [4.366, 4.037, 7.404], [2.404, 4.92, 13.803], [4.326, 9.26, 6.159], [7.028, 4.199, 5.808], [9.551, 4.563, 8.889], [6.369, 2.656, 12.911], [3.38, 8.829, 8.524], [7.637, 2.713, 6.016], [3.484, 0.559, 10.048], [3.025, 4.786, 9.64], [1.472, 2.885, 6.076], [5.103, 9.086, 10.485], [8.942, 8.776, 9.533], [5.29, 9.319, 12.115], [0.607, 7.782, 6.21], [2.932, 5.562, 11.094], [0.201, 0.11, 6.33], [8.746, 8.022, 10.963], [6.533, 4.73, 11.57], [9.464, 3.549, 11.955], [8.63, 9.18, 12.108], [3.959, 9.742, 12.853], [1.792, 2.91, 7.668], [9.182, 0.542, 6.019], [6.995, 5.703, 10.345], [8.12, 1.981, 9.528], [9.522, 5.233, 7.429], [6.78, 2.65, 10.132], [1.895, 2.573, 10.264], [10.381, 8.952, 8.765], [7.81, 1.194, 6.516], [5.103, 0.162, 6.552], [3.623, 8.076, 7.098], [0.589, 4.718, 9.341], [8.584, 0.873, 10.613], [5.194, 0.178, 8.16], [0.514, 9.245, 5.495], [6.644, 5.122, 7.103], [0.252, 3.848, 5.603], [9.777, 5.136, 5.842], [3.14, 1.793, 11.01], [7.996, 1.818, 19.572], [8.309, 4.967, 5.12], [8.877, 7.42, 19.087], [5.189, 8.306, 22.893], [5.19, 5.586, 22.709], [1.692, 6.841, 24.29], [1.691, 5.587, 22.709], [1.257, 8.951, 12.58], [8.671, 5.897, 20.529], [5.187, 1.586, 24.282], [7.211, 9.583, 20.858], [3.437, 0.292, 24.647], [1.289, 8.753, 19.091], [6.938, 9.423, 23.179], [-0.061, 4.178, 23.196], [1.686, 3.061, 22.9], [3.442, 3.756, 18.569], [6.935, 2.733, 24.716], [8.686, 1.586, 24.284], [8.688, 3.064, 22.903], [-0.072, 1.692, 20.588], [8.862, 0.814, 17.467], [9.204, 9.887, 18.952], [6.938, 7.987, 24.712], [1.682, 0.337, 22.695], [8.693, 5.592, 22.715], [8.685, 0.339, 22.696], [1.691, 8.308, 22.892], [0.018, 6.971, 20.773], [-0.064, 2.732, 24.718], [5.187, 0.335, 22.694], [8.779, 4.478, 19.133], [3.438, 4.176, 23.189], [0.177, 3.342, 19.464], [-0.04, 4.474, 21.129], [5.126, 5.864, 20.616], [3.44, 7.989, 24.711], [1.727, 5.917, 20.706], [8.736, 0.395, 20.692], [6.962, 3.334, 19.02], [6.782, 4.417, 20.887], [2.189, 3.826, 16.832], [5.19, 6.839, 24.291], [5.729, 1.142, 15.334], [5.107, 2.55, 19.171], [3.489, 4.508, 20.944], [6.935, 0.291, 24.651], [3.442, 5.544, 24.664], [3.784, 4.186, 14.313], [2.413, 9.187, 15.19], [4.832, 7.015, 15.548], [3.44, 9.424, 23.175], [4.543, 3.158, 16.881], [3.335, 9.725, 20.789], [6.94, 5.544, 24.669], [6.832, 6.938, 20.482], [8.69, 8.31, 22.901], [-0.147, 9.606, 21.109], [7.167, 8.559, 19.047], [5.189, 3.06, 22.897], [-0.053, 5.545, 24.672], [1.685, 1.586, 24.283], [4.912, 5.374, 18.594], [3.233, 8.554, 18.93], [8.243, 6.36, 16.039], [3.186, 7.288, 17.313], [-0.06, 9.426, 23.177], [-0.066, 0.291, 24.652], [8.692, 6.842, 24.297], [0.232, 3.759, 16.173], [6.938, 4.178, 23.194], [2.89, 1.384, 15.687], [3.436, 2.733, 24.712], [-0.056, 7.988, 24.711], [1.756, 0.461, 20.367], [5.868, 8.027, 12.922], [9.508, 2.846, 14.904], [3.106, 10.308, 17.842], [3.086, 7.558, 15.529], [1.25, 3.946, 14.399], [6.93, 10.278, 17.903], [9.861, 9.716, 14.562], [6.908, 6.923, 17.384], [5.167, 1.004, 17.254], [7.409, 2.315, 14.746], [10.218, 8.43, 19.709], [0.206, 2.491, 12.756], [2.078, 4.69, 12.208], [2.353, 10.197, 13.338], [8.342, 0.35, 15.656], [5.546, 6.066, 13.604], [2.406, 6.431, 14.348], [2.111, 2.367, 19.328], [4.414, 2.814, 11.172], [4.289, 5.85, 11.895], [7.348, 2.475, 17.165], [8.92, 7.894, 15.101], [5.211, 8.216, 18.612], [0.861, 0.555, 14.046], [5.087, 6.839, 17.367], [6.419, 0.031, 12.1], [3.388, 7.041, 20.407], [9.856, 5.405, 16.567], [7.19, 5.229, 14.816], [2.015, 0.027, 16.364], [1.559, 4.858, 19.055], [3.308, 3.066, 15.643]]}, "run_times": ["melt and quench of 2 cells with the learned potential PET-MAD, 64 runs (177 atoms): 2,208 to 4,843 s each on 4 vCPUs (AMD EPYC, Intel Xeon).", "r²SCAN relaxation, 127 runs (177 atoms): 506 to 12,526 s each on 16 vCPUs (AMD EPYC, Intel Xeon).", "HSE06 single point, 4 runs (177 atoms): 598 to 713 s each on 16 vCPUs (AMD EPYC).", "r²SCAN relaxation, with no result as it passed its time limit: 21,604 s on 16 vCPUs (AMD EPYC)."]}